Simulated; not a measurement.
{"formula": "DyNiBi", "space_group": "F-43m", "property": "band gap under pressure", "method": {"name": "r²SCAN, from cells of slightly less and more volume with the shape and atoms relaxed, at 0 K", "program": "our DFT code", "known_error": "In our tests of r²SCAN on nine mostly stiff crystals without moments, the gap's dE/d ln V was on average 1.0 eV from the measured one and its dE/dP 7 meV per GPa, though a soft crystal's error per GPa can be many times that; none of those tests used our PAW files with 4f in the core."}, "notes": ["With 4f held in the core, the band edges are those of the other electrons, and the real crystal may have a 4f level between them.", "The slopes leave out spin–orbit coupling, which can change them.", "The remaining notes are on the crystal's structure and ground state.", "Dy is calculated as trivalent, with its 4f electrons held in the core, so their moment and levels are left out. Its PAW file is pslibrary's, regenerated with an added f projector that was set by agreement with VASP.", "Without spin–orbit coupling, the gap in r²SCAN of a compound of Pb, Bi or Po can be far wider than the real one, as it is in PbTe and Bi₂Te₃.", "The ground state's values with spin–orbit coupling are our DFT code's without it, plus the changes that VASP finds in r²SCAN, since our DFT code can't add it with our PAW files that hold 4f electrons in the core."], "caution": "Some of these results are doubtful; see the notes after them.", "values": {"gap_slope_with_pressure_meV_per_GPa": 4.2, "gap_slope_with_log_volume_eV": -0.38, "least_direct_gap_slope_with_log_volume_eV": -8.48, "hydrostatic_bulk_modulus_GPa": 90.1}, "structure": {"cell": {"a": 6.428}, "sites": [["Dy", "4a", 0, 0, 0], ["Ni", "4c", 0.25, 0.25, 0.25], ["Bi", "4b", 0.5, 0.5, 0.5]], "relaxed_in": "r²SCAN", "starting_structure": "a calculated one from the Materials Project"}, "ground_state": {"method": "r²SCAN", "program": "our DFT code", "energy_above_hull_meV_per_atom": 0, "band_gap_eV": 0.32, "band_gap_with_spin_orbit_eV": 0.26, "magnetic_order_without_4f_moments": "none"}, "notes_on_the_results": {"notes": ["With 1% less and more volume (steps of 0.01 in ln V), and the shape and atoms relaxed, the pressure changes by +0.92 and −0.88 GPa, which is a bulk modulus of 90.1 GPa.", "The r²SCAN gap changes by +4 meV when squeezed and by −4 meV when stretched, so dE/d ln V is −0.38 eV and dE/dP is 4.2 meV per GPa.", "The least direct gap changes by +86 meV when squeezed and by −84 meV when stretched, so its dE/d ln V is −8.48 eV and its dE/dP is 94.1 meV per GPa.", "A slope of under 1 eV in the volume is within the method's error, so even its sign is unsure.", "The remaining notes are on the crystal's structure and ground state.", "The ground state's band edges weren't searched for again with spin–orbit coupling, so its gap with that may be too wide."]}, "run_times": {"this_property": ["Our DFT code, r²SCAN relaxation in a fixed cell, 3 runs (3 atoms, 8×8×8 k-mesh, 1 step): 9 s each on 4 vCPUs (AMD EPYC), summing to 27 s.", "Our DFT code, r²SCAN single point with band energies, 3 runs (3 atoms, 7×7×7 k-mesh, bands at 32 k-points): 7 s each on 4 vCPUs (AMD EPYC), summing to 21 s.", "Together these used 3.2 vCPU-minutes."]}}